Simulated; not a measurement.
{"formula": "Sc2CuAs", "space_group": "P2_1/m", "property": "orbital make-up of the electronic states", "method": {"name": "r²SCAN, with Löwdin's projections of the states", "program": "our DFT code", "known_error": "In our tests on 61 crystals, our DFT code and VASP agreed within 0.05 eV on a centre and 1 point on a share nine times in ten, but another choice of orbitals often changes a share by 10 to 60% of itself, and typically moves a centre by 0.1 eV, or by 0.3 for an early metal's d and 0.7 for a metal's p."}, "notes": ["Our DFT code projects the states on free atoms' orbitals, made orthogonal by Löwdin's method, and our own script averages over energy, so counts and shares are approximate.", "A shell's centre is the mean energy of the middle 80% of its filled states, over all its element's atoms, and its marks are the means around their 10% and 90% points. Its count includes its share of the bonds, so a formally empty shell has one too.", "Energies are from the Fermi level, and states are counted down to −12 eV, or −17 for Sc 3d, As 4s and As 4p. A shell may have gaps between its marks, so its centre is a mean and needn't be a level. Weight in a distant band can pull a mark far out, and the centre too.", "Densities of states are of both spins, and are converged to about 5%, except beside narrow peaks and in dips. Those at the Fermi level are averaged over about 0.1 eV, so beside a steep edge they take in its tail.", "The rest of the states lies in shells that aren't named, such as most elements' outer s, or in no orbital, as between the atoms. Most metals' empty p shells aren't projected on, so their neighbours' counts and shares take in part of that weight.", "The d shell of Sc is wide enough to take in part of the neighbours' states, so its weight in the filled states and at the Fermi level can be too high."], "structure": {"cell": {"a": 5.341, "b": 3.776, "c": 7.656, "beta": 108.59}, "sites": [["Sc", "2e", 0.202, 0.25, 0.4258], ["Sc", "2e", 0.7178, 0.25, 0.9332], ["Cu", "2e", 0.1314, 0.25, 0.7908], ["As", "2e", 0.6277, 0.25, 0.292]], "relaxed_in": "r²SCAN", "starting_structure": "a calculated one from the Alexandria database"}, "values": {"filled_shells": {"Sc 3d": {"electrons_per_atom": 1.9, "centre_eV": -1.83, "lower_mark_eV": -5.6, "upper_mark_eV": -0.2}, "Cu 3d": {"electrons_per_atom": 9.6, "centre_eV": -3.57, "lower_mark_eV": -4.4, "upper_mark_eV": -2.7}, "As 4s": {"electrons_per_atom": 1.6, "centre_eV": -11.84, "lower_mark_eV": -12.3, "upper_mark_eV": -8.2}, "As 4p": {"electrons_per_atom": 4.1, "centre_eV": -3.77, "lower_mark_eV": -5.7, "upper_mark_eV": -1.5}}, "states_at_the_fermi_level_per_eV_per_atom": 0.76, "mean_states_per_eV_per_atom_in_ranges_from_the_fermi_level": {"−1.5 to 0 eV": 0.52, "−0.3 to 0 eV": 0.76, "0 to 0.3 eV": 0.8, "0 to 1.5 eV": 0.66}, "shares_at_the_fermi_level_percent": {"Sc 3d": 78, "Cu 3d": 4, "As 4p": 3, "the rest": 15}, "states_at_the_fermi_level_per_eV_per_atom_of_its_element": {"Sc 3d": 1.19, "Cu 3d": 0.11, "As 4s": 0.011, "As 4p": 0.079}}, "ground_state": {"method": "r²SCAN", "program": "our DFT code", "energy_above_hull_meV_per_atom": 90, "magnetic_order": "none"}, "notes_on_the_results": {"notes": ["Within 1.5 eV of the Fermi level the density of states, per eV and atom and averaged over about 0.1 eV, is highest (0.87) at −0.40 eV. Within 1.5 eV of the Fermi level it is lowest (0.14) at −0.80 eV."]}, "run_times": {"this_property": ["Our DFT code, r²SCAN single point with density of states (8 atoms, 350 k-points, 1,989-point k-mesh for the density of states): 34 s on 16 vCPUs (AMD EPYC)."]}}